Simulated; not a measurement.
{"material": "amorphous SiO₂/largely crystalline HfO₂ with an oxide layer of 75% Be and 25% Th", "family": "dipole layers between amorphous silica and largely crystalline hafnia", "design": {"dopant": "Be", "codopant": "Th", "share": 25}, "added_cations_1e14_per_cm2": {"Be": 5.44, "Th": 1.81}, "method": "Learned potentials made this structure. NEP89 quenched the two films, and PET-MAD relaxed them, and then, with every mass set to 25 u, melted the middle of the stack at 5000 K, held it at 3200 K for 4.5 ps, cooled it to 1400 K in 9 ps and then to 100 K, and relaxed it. r²SCAN at 500 eV (PAW, Γ point, dipole correction) then relaxed it for up to 12 steps, towards 0.12 eV/Å. Atoms tagged 0 stayed where the potentials put them, and those tagged 2 moved as one body. The undoped stacks' and crystalline oxides' values were calculated beforehand in the DFT code, with the same PAW files. A threshold shift is the vacuum step of a blank, which is the same stack with a layer of HfO₂, less this stack's.", "check_against_measurements": "This method missed its check: for six elements, differences between mean shifts were 0.32 V off, where 0.25 was allowed and predicting no change gives 0.44. That supports a large change's direction, and not its size. The other quantities are unchecked. No measured shift was compared for Be. No measured shift was compared for Th.", "limits": "There is no silicon channel, gate metal or fixed charge, and the layer was put at the interface by hand. The potentials have no explicit long-range electrostatics. PET-MAD's energies favour large dipoles more than r²SCAN's do, so it probably exaggerates differences between layers. The slab's free faces can set its gap. The melt's height is fixed by an assumed volume for each oxide, which the added thickness mostly repeats.", "note": "This is one small glass. Its step scatters from glass to glass by 0.6 to 1.2 V, depending on the layer, so only the mean of many is a prediction. A state's shares are as the DFT code divides it among the atoms, and another division would give other shares.", "zero_of_the_shifts": "The blank only adds HfO₂ to HfO₂, which should shift nothing, yet its vacuum step lies 0.26 ± 0.05 V from that of the stack with no layer, for an unknown cause. So the zero of these shifts is unsure by about that much, and those from the blank were mostly more negative than the measured ones. This layer's mean shift is negative from the blank and positive from the stack with no layer, so the calculation doesn't show which way it moves a threshold.", "threshold_shift_of_all_cells_V": {"mean": -0.109, "standard_error": 0.065, "cells": 127, "mean_from_the_stack_with_no_layer": 0.157}, "r2SCAN": {"vacuum_step_hafnia_less_silica_eV": -1.119, "slab_gap_eV": 4.219, "highest_filled_state_shares": {"O": 0.95, "Si": 0.03, "Hf": 0.0, "Be": 0.02, "Th": 0.0}, "lowest_empty_state_shares": {"O": 0.39, "Si": 0.0, "Hf": 0.59, "Be": 0.0, "Th": 0.02}, "threshold_shift_V": 0.235, "largest_force_left_eV_per_angstrom": 0.084, "dopants": {"Be": {"effective_coordination_number": 3.03, "oxygen_bond_angstrom": 1.572, "share_of_its_oxygens_on_Si": 0.62, "share_of_its_oxygens_on_Hf": 0.5}, "Th": {"effective_coordination_number": 5.6, "oxygen_bond_angstrom": 2.335, "share_of_its_oxygens_on_Si": 0.25, "share_of_its_oxygens_on_Hf": 0.92}}, "Si_O_Si_bridges": 39, "oxygens_on_one_Si": 18, "O_O_bonds": 0}, "structure_from_the_learned_potentials": {"cell_angstrom": [10.5, 10.5, 28.0], "elements": "O Si O O O O Si O O O Si O O Si O O Si Si Si O O Si O O O Si Si O Si O O O Si O O Si Si O O Si O Si O Si O O O O Si Si O O Si O O Si O O Si O O O O O O O Si O O O Si O O O Hf O O O O O Hf O O Hf O O Hf O O O Hf O O O Hf O O O Hf O Hf O O O O O O O O O O O Hf O O Hf Hf Hf O O Hf O O Hf Hf Hf Hf Hf Hf Hf O O O Hf Hf Hf O O O O O O Hf O O Be Be O O O Be O Th O O Th O Be O O Be Be", "tags": "010010001011001101110100101100110100100110001000000100100001011101101111112212221112112212212112212111222112122222112122222121222111111121111212111111111111111111", "positions_angstrom": [[7.891, 5.193, 6.318], [9.211, 1.986, 10.637], [6.822, 0.282, 8.047], [1.609, 0.13, 7.998], [2.027, 1.428, 10.222], [0.536, 1.276, 5.876], [8.693, 3.921, 6.982], [8.406, 7.182, 8.019], [1.216, 9.603, 12.863], [0.491, 7.145, 7.911], [8.751, 4.815, 10.054], [7.81, 1.736, 9.86], [2.058, 3.404, 5.368], [9.74, 7.282, 8.958], [9.808, 6.046, 10.054], [7.409, 8.959, 9.648], [4.563, 2.6, 8.256], [1.319, 7.995, 12.992], [2.009, 3.847, 13.144], [7.306, 5.412, 10.458], [5.439, 8.671, 7.751], [9.941, 6.741, 15.187], [3.94, 5.146, 5.229], [1.858, 6.798, 5.638], [2.789, 5.547, 10.189], [4.308, 0.776, 5.928], [5.93, 6.171, 10.87], [1.314, 7.401, 11.493], [6.03, 9.64, 8.901], [7.02, 7.79, 5.845], [6.302, 7.586, 11.676], [7.071, 9.973, 12.35], [7.302, 1.797, 8.314], [10.29, 8.556, 9.767], [4.41, 7.724, 5.483], [0.564, 7.515, 6.315], [9.079, 4.409, 16.381], [9.622, 7.086, 5.687], [4.414, 2.258, 5.179], [3.325, 1.908, 11.051], [9.326, 1.178, 12.055], [1.221, 1.483, 8.8], [6.127, 2.892, 8.354], [3.434, 6.524, 5.965], [5.003, 5.195, 11.728], [3.928, 3.719, 7.302], [5.436, 10.142, 5.57], [4.317, 1.161, 7.519], [8.194, 6.815, 6.438], [3.628, 3.622, 5.713], [8.135, 2.38, 7.03], [9.374, 3.192, 17.367], [0.884, 2.815, 6.297], [3.536, 6.479, 7.575], [10.228, 1.596, 9.415], [1.424, 10.497, 6.376], [8.848, 4.271, 8.542], [2.868, 0.084, 5.64], [5.616, 8.594, 6.134], [9.243, 3.591, 10.994], [0.703, 9.109, 6.057], [8.159, 5.517, 17.224], [3.863, 0.804, 12.05], [5.307, 9.739, 10.363], [10.112, 3.799, 6.208], [4.174, 2.607, 9.827], [3.476, 6.758, 9.178], [1.507, 2.741, 7.813], [5.062, 6.669, 9.593], [10.249, 5.172, 15.561], [6.744, 9.057, 11.098], [2.678, 8.098, 9.503], [3.26, 0.771, 19.064], [7.718, 8.37, 17.207], [10.026, 0.692, 21.292], [8.278, 10.076, 21.005], [6.259, 9.549, 14.917], [6.526, 9.754, 22.816], [8.277, 7.353, 20.813], [8.274, 2.103, 20.805], [6.448, 0.821, 15.767], [2.906, 4.626, 14.282], [6.685, 0.569, 19.219], [4.775, 8.607, 22.394], [1.648, 3.289, 18.649], [8.001, 0.838, 16.978], [1.275, 8.609, 22.397], [1.275, 4.83, 21.007], [0.902, 0.28, 15.566], [4.775, 10.077, 21.002], [8.275, 3.354, 22.391], [5.489, 6.194, 16.382], [8.276, 4.828, 21.005], [4.448, 4.434, 17.849], [6.727, 7.684, 15.55], [3.027, 2.062, 22.761], [3.03, 7.313, 22.77], [9.094, 0.012, 14.345], [6.526, 5.942, 21.296], [2.787, 6.318, 19.232], [8.395, 7.071, 18.663], [2.772, 7.671, 13.671], [4.773, 4.829, 21.006], [6.522, 7.314, 22.764], [6.525, 2.062, 22.759], [4.777, 8.467, 17.976], [6.818, 3.316, 18.556], [4.772, 7.354, 20.81], [10.418, 7.54, 16.526], [4.773, 2.103, 20.805], [10.022, 2.06, 22.764], [1.275, 10.078, 21.004], [3.025, 0.692, 21.29], [1.272, 7.356, 20.815], [7.125, 1.636, 13.973], [8.247, 2.008, 18.651], [8.277, 8.606, 22.396], [3.376, 2.76, 18.218], [3.024, 9.755, 22.817], [1.272, 2.105, 20.807], [4.774, 3.354, 22.391], [10.027, 9.753, 22.82], [10.023, 7.311, 22.773], [1.169, 7.38, 18.419], [10.025, 5.944, 21.299], [2.695, 0.129, 16.489], [1.274, 3.356, 22.393], [6.527, 0.691, 21.289], [3.024, 5.944, 21.298], [0.301, 0.689, 13.63], [9.864, 8.596, 18.803], [5.164, 7.364, 14.235], [4.881, 0.55, 17.017], [6.319, 4.346, 17.013], [4.524, 6.552, 18.338], [4.968, 10.196, 18.789], [6.525, 4.502, 22.819], [6.469, 6.254, 19.098], [2.784, 2.06, 16.551], [1.659, 9.283, 17.692], [1.197, 4.94, 12.316], [10.025, 4.501, 22.821], [3.59, 6.338, 15.026], [3.023, 4.502, 22.821], [0.235, 7.281, 13.918], [7.018, 3.002, 14.634], [3.733, 4.646, 11.136], [3.106, 3.344, 11.904], [2.814, 6.787, 16.768], [1.218, 2.502, 13.548], [0.796, 2.256, 19.305], [8.384, 6.998, 14.806], [9.827, 9.812, 16.965], [7.896, 4.044, 15.301], [10.143, 1.185, 19.078], [4.522, 9.395, 13.149], [3.567, 10.172, 14.813], [1.274, 8.266, 10.122], [10.139, 6.106, 19.088], [5.852, 2.836, 15.734], [1.53, 5.878, 11.198], [8.051, 0.533, 13.17]]}, "structure_after_r2SCAN": {"cell_angstrom": [10.5, 10.5, 28.0], "elements": "O Si O O O O Si O O O Si O O Si O O Si Si Si O O Si O O O Si Si O Si O O O Si O O Si Si O O Si O Si O Si O O O O Si Si O O Si O O Si O O Si O O O O O O O Si O O O Si O O O Hf O O O O O Hf O O Hf O O Hf O O O Hf O O O Hf O O O Hf O Hf O O O O O O O O O O O Hf O O Hf Hf Hf O O Hf O O Hf Hf Hf Hf Hf Hf Hf O O O Hf Hf Hf O O O O O O Hf O O Be Be O O O Be O Th O O Th O Be O O Be Be", "tags": "010010001011001101110100101100110100100110001000000100100001011101101111112212221112112212212112212111222112122222112122222121222111111121111212111111111111111111", "positions_angstrom": [[7.891, 5.193, 6.318], [9.184, 2.023, 10.599], [6.822, 0.282, 8.047], [1.609, 0.13, 7.998], [2.025, 1.45, 10.215], [0.536, 1.276, 5.876], [8.693, 3.921, 6.982], [8.406, 7.182, 8.019], [1.06, 9.722, 12.686], [0.491, 7.145, 7.911], [8.733, 4.838, 10.044], [7.788, 1.754, 9.849], [2.058, 3.404, 5.368], [9.74, 7.282, 8.958], [9.81, 6.059, 10.054], [7.396, 8.975, 9.655], [4.563, 2.6, 8.256], [1.112, 8.109, 12.828], [1.839, 3.941, 13.031], [7.282, 5.431, 10.419], [5.439, 8.671, 7.751], [9.638, 6.971, 14.952], [3.94, 5.146, 5.229], [1.858, 6.798, 5.638], [2.743, 5.633, 10.149], [4.308, 0.776, 5.928], [5.92, 6.202, 10.857], [1.264, 7.484, 11.355], [6.03, 9.64, 8.901], [7.02, 7.79, 5.845], [6.333, 7.588, 11.668], [7.018, 10.03, 12.309], [7.302, 1.797, 8.314], [10.254, 8.613, 9.688], [4.41, 7.724, 5.483], [0.564, 7.515, 6.315], [8.704, 4.668, 16.15], [9.622, 7.086, 5.687], [4.414, 2.258, 5.179], [3.283, 2.038, 11.027], [9.228, 1.216, 12.002], [1.221, 1.483, 8.8], [6.127, 2.892, 8.354], [3.434, 6.524, 5.965], [4.972, 5.226, 11.693], [3.928, 3.719, 7.302], [5.436, 10.142, 5.57], [4.317, 1.161, 7.519], [8.194, 6.815, 6.438], [3.628, 3.622, 5.713], [8.135, 2.38, 7.03], [8.975, 3.458, 17.154], [0.884, 2.815, 6.297], [3.536, 6.479, 7.575], [10.221, 1.607, 9.406], [1.424, 10.497, 6.376], [8.848, 4.271, 8.542], [2.868, 0.084, 5.64], [5.616, 8.594, 6.134], [9.219, 3.615, 10.978], [0.703, 9.109, 6.057], [7.762, 5.781, 16.967], [3.874, 0.983, 12.038], [5.271, 9.727, 10.35], [10.112, 3.799, 6.208], [4.143, 2.691, 9.807], [3.463, 6.822, 9.156], [1.507, 2.741, 7.813], [5.038, 6.736, 9.602], [9.906, 5.405, 15.358], [6.722, 9.068, 11.104], [2.679, 8.187, 9.422], [2.884, 1.032, 18.828], [7.37, 8.618, 16.984], [9.61, 1.026, 21.07], [7.862, 10.41, 20.783], [5.953, 9.749, 14.737], [6.11, 10.088, 22.595], [7.861, 7.686, 20.591], [7.858, 2.436, 20.584], [6.087, 1.048, 15.551], [2.693, 4.732, 14.177], [6.287, 0.846, 19.013], [4.359, 8.94, 22.172], [1.275, 3.546, 18.385], [7.62, 1.067, 16.773], [0.858, 8.942, 22.176], [0.858, 5.163, 20.786], [0.653, 0.469, 15.441], [4.359, 10.41, 20.78], [7.859, 3.687, 22.17], [5.172, 6.44, 16.183], [7.86, 5.161, 20.783], [4.068, 4.685, 17.55], [6.441, 7.89, 15.333], [2.61, 2.395, 22.539], [2.614, 7.646, 22.548], [8.921, 0.108, 14.283], [6.109, 6.275, 21.074], [2.402, 6.603, 19.017], [7.998, 7.332, 18.444], [2.507, 7.779, 13.586], [4.357, 5.162, 20.784], [6.106, 7.647, 22.543], [6.108, 2.395, 22.537], [4.372, 8.732, 17.74], [6.395, 3.553, 18.283], [4.355, 7.687, 20.588], [10.112, 7.794, 16.272], [4.357, 2.436, 20.583], [9.606, 2.394, 22.542], [0.859, 10.411, 20.783], [2.609, 1.026, 21.068], [0.856, 7.689, 20.593], [6.962, 1.789, 13.805], [7.843, 2.275, 18.422], [7.861, 8.939, 22.174], [3.004, 3.006, 17.963], [2.608, 10.088, 22.596], [0.856, 2.438, 20.586], [4.358, 3.687, 22.169], [9.611, 10.086, 22.599], [9.606, 7.644, 22.552], [0.779, 7.637, 18.21], [9.609, 6.277, 21.077], [2.43, 0.294, 16.347], [0.857, 3.689, 22.172], [6.111, 1.024, 21.068], [2.608, 6.277, 21.076], [0.141, 0.783, 13.505], [9.488, 8.838, 18.565], [4.91, 7.513, 14.008], [4.569, 0.812, 16.853], [5.944, 4.558, 16.72], [4.137, 6.801, 18.104], [4.596, 10.432, 18.606], [6.108, 4.835, 22.597], [6.075, 6.551, 18.893], [2.478, 2.248, 16.312], [1.328, 9.488, 17.54], [1.035, 5.013, 12.178], [9.608, 4.834, 22.599], [3.352, 6.468, 14.884], [2.607, 4.835, 22.599], [-0.068, 7.428, 13.645], [6.735, 3.177, 14.386], [3.675, 4.745, 11.102], [2.998, 3.467, 11.838], [2.511, 7.0, 16.546], [1.07, 2.572, 13.384], [0.401, 2.555, 19.076], [8.095, 7.26, 14.559], [9.476, 10.072, 16.726], [7.553, 4.279, 15.051], [9.742, 1.492, 18.872], [4.265, 9.488, 13.003], [3.28, 10.282, 14.679], [1.254, 8.352, 9.999], [9.722, 6.36, 18.878], [5.509, 3.046, 15.42], [1.42, 5.949, 11.084], [7.889, 0.623, 13.12]]}, "run_times": ["melt and quench of 2 cells with the learned potential PET-MAD, 64 runs (162 atoms): 2,350 to 7,315 s each on 4 vCPUs (AMD EPYC, Intel Xeon).", "r²SCAN relaxation, 128 runs (162 atoms): 141 to 1,270 s each on 16 vCPUs (AMD EPYC, Intel Xeon).", "HSE06 single point, 4 runs (162 atoms): 645 to 1,052 s each on 16 vCPUs (AMD EPYC, Intel Xeon)."]}